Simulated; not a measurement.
{"series": "Knocking Si, kicked with any ligands of its own, off Si(100)-(2×1), with one H on each dimer atom, along the normal, after a modification (8 in the cell, or 6.8 per nm²)", "what_changes": "the modifier, and with it the site", "about": "These values are gathered from the members' own records, and the series may have further members that aren't given here. A pair of members is compared in the methods that have both. The methods disagree on it if two put it in opposite orders, each by more than any stated margin, and it's otherwise too close to tell if one is within that margin. Signs are counted likewise. A percentage is null where the mean size is within the margin. Agreement between methods doesn't show that they're right.", "quantities": [{"quantity": "the least kick that takes it off, in eV", "methods_and_checks": ["Molecular dynamics in r²SCAN in VASP, on few k-points, with each threshold found to within 3%. Where surfaces are compared, each has one site, chosen for its few bonds to the host, and beside a foreign atom if any is. It needn't be the easiest site. A group's atoms all get the same velocity, and the threshold for a recoil of just one of them could be quite different. A sample was searched again in other functionals. Three thresholds in r²SCAN were checked against electron-beam damage. A threshold's largest part is the energy to free an atom, which was checked by 24 elements' cohesive energies, without zero-point or spin–orbit terms. In r²SCAN those are a mean of 0.36 eV (6%) off, and the differences between elements 0.51 eV (25%), of which 94% have the right sign. The three thresholds meet the marks that were set beforehand, but those differences miss theirs, of 20%, so a comparison between elemental solids is rough."], "members": [{"member": "H replaced by Br: SiBr from atom 65, with 3 bonds to Si", "note": "A weaker kick tears the group apart, so this doesn't show how strongly its leading atom is held. Its own record lists doubts.", "r²SCAN": 16.0}, {"member": "H replaced by Cl: SiCl from atom 64, with 3 bonds to Si", "r²SCAN": 9.29}, {"member": "H replaced by F: SiF from atom 48, with 3 bonds to Si", "r²SCAN": 8.16}, {"member": "H replaced by I: SiI from atom 64, with 3 bonds to Si", "note": "Si leaves. A weaker kick tears the group apart, so this doesn't show how strongly its leading atom is held. Its own record lists doubts.", "r²SCAN": 26.7, "PBEsol": 25.3, "RPBE": 24.5}]}, {"quantity": "the frozen removal energy, in eV", "methods_and_checks": ["In VASP, on few k-points. The energy to take the kicked atoms far away with every atom frozen, theirs and the slab's, as single points on the r²SCAN structure. The slab and the free atoms are each neutral, and each the lowest that a few starting spins led to. The other methods start from r²SCAN's electronic states, and only rVV10 has long-range dispersion. Nothing relaxes, so it's more than a desorption energy. It can't be measured."], "members": [{"member": "H replaced by Br: SiBr from atom 65, with 3 bonds to Si", "note": "Its own record lists doubts.", "r²SCAN": 6.16, "r²SCAN+rVV10": 6.47, "PBEsol": 6.11, "RPBE": 5.21, "HSE06": 6.18}, {"member": "H replaced by Cl: SiCl from atom 64, with 3 bonds to Si", "r²SCAN": 6.24, "r²SCAN+rVV10": 6.5, "PBEsol": 6.16, "RPBE": 5.38, "HSE06": 6.27}, {"member": "H replaced by F: SiF from atom 48, with 3 bonds to Si", "r²SCAN": 6.28, "r²SCAN+rVV10": 6.45, "PBEsol": 6.13, "RPBE": 5.46, "HSE06": 6.42}, {"member": "H replaced by I: SiI from atom 64, with 3 bonds to Si", "note": "Its own record lists doubts.", "r²SCAN": 5.94, "r²SCAN+rVV10": 6.32, "PBEsol": 5.96, "RPBE": 4.88, "HSE06": 5.96}], "agreement": {"margin": 0.1, "all methods": {"on_each_member's_sign": {"agree": 4, "disagree": 0}, "on_each_pair's_order": {"agree": 3, "disagree": 0, "too_close_to_tell": 3}}, "r²SCAN+rVV10 against r²SCAN": {"on_each_member's_sign": {"agree": 4, "disagree": 0}, "on_each_pair's_order": {"agree": 3, "disagree": 0, "too_close_to_tell": 3}, "mean_difference": 0.28, "mean_absolute_difference_as_percent_of_the_mean_size": 4.5, "mean_absolute_difference_in_changes_between_members_as_percent_of_their_mean_size": 61.8}, "PBEsol against r²SCAN": {"on_each_member's_sign": {"agree": 4, "disagree": 0}, "on_each_pair's_order": {"agree": 3, "disagree": 0, "too_close_to_tell": 3}, "mean_difference": -0.065, "mean_absolute_difference_as_percent_of_the_mean_size": 1.2, "mean_absolute_difference_in_changes_between_members_as_percent_of_their_mean_size": 49.1}, "RPBE against r²SCAN": {"on_each_member's_sign": {"agree": 4, "disagree": 0}, "on_each_pair's_order": {"agree": 4, "disagree": 0, "too_close_to_tell": 2}, "mean_difference": -0.923, "mean_absolute_difference_as_percent_of_the_mean_size": 15.0, "mean_absolute_difference_in_changes_between_members_as_percent_of_their_mean_size": 73.6}, "HSE06 against r²SCAN": {"on_each_member's_sign": {"agree": 4, "disagree": 0}, "on_each_pair's_order": {"agree": 4, "disagree": 0, "too_close_to_tell": 2}, "mean_difference": 0.0525, "mean_absolute_difference_as_percent_of_the_mean_size": 0.9, "mean_absolute_difference_in_changes_between_members_as_percent_of_their_mean_size": 33.6}}}]}